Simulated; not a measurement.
{"formula": "SrNi3Zn6", "space_group": "R3m", "property": "plasma frequency and Fermi velocity", "method": {"name": "r²SCAN", "program": "The DFT code and BoltzTraP2 26.3.1", "known_error": "In our tests on 28 metals, its plasma frequencies missed the measured ones by 13% in the median and were mostly too high, most of all in the magnets Fe and FeSn, at 1.7 and 2.6 times the measured."}, "notes": ["BoltzTraP2 interpolated the bands from 423 irreducible k-points. The sums over the Fermi surface are at 300 K, without spin–orbit coupling. The plasma frequency is Drude's, unscreened. All electrons are taken to have one mean free path λ, which isn't calculated. Correlations that make electrons heavier are left out."], "structure": {"cell": {"a": 5.264, "c": 19.108}, "sites": [["Sr", "3a", 0, 0, 0], ["Ni", "3a", 0, 0, 0.1438], ["Ni", "3a", 0, 0, 0.3389], ["Ni", "3a", 0, 0, 0.6715], ["Zn", "9b", 0.1675, 0.8325, 0.4443], ["Zn", "9b", 0.1687, 0.8313, 0.2374]], "relaxed_in": "r²SCAN", "starting_structure": "a calculated one from the Alexandria database"}, "values": {"plasma_frequency_eV": 3.48, "rms_fermi_velocity_1e5_m_per_s": 4.67, "resistivity_times_mean_free_path_1e-16_ohm_m2": 20.1, "lowest_plasma_frequency_eV": 3.23, "highest_plasma_frequency_eV": 3.94, "resistivity_times_mean_free_path_along_best_axis_1e-16_ohm_m2": 16.8, "resistivity_times_mean_free_path_along_worst_axis_1e-16_ohm_m2": 22.4}, "ground_state": {"method": "r²SCAN", "program": "dft", "energy_above_hull_meV_per_atom": 112, "magnetic_order": "none"}, "notes_on_the_results": {"notes": ["The plasma frequency is 3.23 eV in the ab plane and 3.94 along c, with a root mean square of 3.48. On their own k-mesh, these sums have 0.33 states per eV and atom at the Fermi level.", "The resistivity times λ is 22.4 × 10⁻¹⁶ Ω m² in the ab plane and 16.8 along c, with a harmonic mean of 20.1."]}, "run_times": {"this_property": ["r²SCAN single point with band energies (10 atoms, 320 k-points, bands at 72 k-points): 56 s on 4 vCPUs (Intel Xeon).", "r²SCAN single point with band energies, 4 runs (10 atoms, 320 k-points): from 24 s (bands at 165 k-points) to 37 s (bands at 423 k-points) on 16 vCPUs (Intel Xeon), summing to 2.2 min.", "BoltzTraP2, band interpolation and Boltzmann transport, 3 runs (10 atoms, 4 bands): from 5 s (72 irreducible k-points) to 6 s (165 irreducible k-points) on 4 vCPUs (AMD EPYC), summing to 16 s.", "Together these used 39 vCPU-minutes."]}}